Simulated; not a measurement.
{"formula": "Ca2MgAl", "space_group": "P4/mmm", "property": "relaxed structure and formation energy", "method": {"name": "r²SCAN", "program": "dft", "known_error": "On alloys and other crystals with few anions or none in our tests, it missed measured formation enthalpies by 0.05 eV per atom and volumes by 1.5% on average. Its competing phases and elements may have used any of our builds. Put on one zero, their energies agreed within 0.13 meV per atom in nine of ten, but about one magnetic run in fifty ended in another state."}, "notes": ["A learned potential took the relaxation's first steps, and DFT finished it. No distortion of lower symmetry was looked for, except any that an order of spins or orbitals brings, so the crystal may be unstable against one.", "The hull is built from a list of measured and predicted phases of these elements, in the same method. Most of those were relaxed by a learned potential and then loosely by DFT, which in a few left the potential's cell as it was.", "The states at the Fermi level are averaged over about 0.1 eV.", "The formation energy is relative to fcc Ca, hcp Mg and fcc Al."], "structure": {"cell": {"a": 3.8, "c": 7.817}, "sites": [["Ca", "2g", 0, 0, 0.2691], ["Mg", "1c", 0.5, 0.5, 0], ["Al", "1d", 0.5, 0.5, 0.5]], "relaxed_in": "r²SCAN", "before_relaxation": {"source": "a calculated one from the Alexandria database", "space_group": "P4/mmm", "cell": {"a": 3.809, "c": 7.769}, "sites": [["Ca", "2g", 0, 0, 0.2692], ["Mg", "1c", 0.5, 0.5, 0], ["Al", "1d", 0.5, 0.5, 0.5]]}}, "values": {"formation_energy_eV_per_atom": -0.15, "energy_above_hull_meV_per_atom": 51, "cohesive_energy_eV_per_atom": 2.52, "band_gap_eV": 0.0, "states_at_fermi_level_per_eV_per_atom": 0.58, "unenhanced_sommerfeld_coefficient_mJ_per_K2_per_mol_of_atoms": 1.37, "density_g_per_cm3": 1.93, "volume_Å3_per_atom": 28.23, "magnetic_order": "none", "dimensions_of_bonding": 3, "is_polar": false, "nearest_neighbours_Å": {"Ca–Al": 3.24, "Ca–Mg": 3.41}, "neighbours": {"Ca": "4 Al at 3.24 Å, 4 Mg at 3.41 Å and 5 Ca (1 at 3.61 and 4 at 3.80 Å)", "Mg": "8 Ca at 3.41 Å", "Al": "8 Ca at 3.24 Å [cube]"}, "shortest_distances_of_other_pairs_Å": {"Mg–Mg": 3.8, "Al–Al": 3.8, "Mg–Al": 3.91}, "lowest_mixture_of_other_formulas": [{"formula": "CaMg2", "space_group": "P6_3/mmc", "share_of_atoms": 0.375, "formation_energy_eV_per_atom": -0.131, "structure_is_from": "the Materials Project"}, {"formula": "Ca8Al3", "space_group": "P-1", "share_of_atoms": 0.344, "formation_energy_eV_per_atom": -0.185, "structure_is_from": "the Materials Project"}, {"formula": "Ca4Al5", "space_group": "P6_3/mmc", "share_of_atoms": 0.281, "formation_energy_eV_per_atom": -0.315, "structure_is_by_analogy": true}], "energy_above_that_mixture_meV_per_atom": 51}, "notes_on_the_results": {"notes": ["Another structure of this formula, one built by analogy with a form of Ca₂MgIn, in space group Fm-3m, lies 15 meV per atom below the crystal. That structure has a formation energy of −0.166 eV per atom and 27.9 Å³ per atom, and is listed with 4 atoms in its primitive cell. On its own mesh of k-points, that structure's gap is zero in r²SCAN.", "No lower state came from starting with parallel or opposed spins. The first, coarse run had moments, which died in the relaxation."]}, "run_times": {"relaxation_and_ground_state": ["The learned potential PET-MAD, first guess at the structure, which DFT may not use (4 atoms): 9 s on 4 vCPUs (AMD EPYC).", "r²SCAN single point, 10 runs: from 4 s (4 atoms, 294 k-points, light settings) to 11 s (8 atoms, 150 k-points, spin-polarised, light settings) on 4 vCPUs (AMD EPYC), summing to 70 s.", "r²SCAN relaxation, 2 runs (4 atoms, 384 k-points, spin-polarised, 4 steps): 13 s each on 4 vCPUs (AMD EPYC).", "r²SCAN relaxation (4 atoms, 1,960 k-points, 6 steps): 10 s on 16 vCPUs (AMD EPYC).", "r²SCAN single point with band energies (4 atoms, 384 k-points, bands at 175 k-points): 8 s on 4 vCPUs (AMD EPYC).", "Together these used 10 vCPU-minutes."]}}